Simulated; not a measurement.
{"formula": "Y2CrS4", "space_group": "Pca2_1", "property": "spontaneous polarisation and its reversal", "method": {"name": "r²SCAN, by the Berry phase along a path from a relaxed non-polar structure, at 0 K", "program": "The DFT code, with our own scripts for that structure, the path, the branch and the barrier", "known_error": "In our tests on 22 ferroelectric phases, the polarisation at 0 K was typically 28% from the one measured at finite temperature and usually too high, by half or more in all five with barriers under 5 meV per atom. At worst it was 6.6 times the measured one in SrBi₂Ta₂O₉ and 3.5 times in Sn₂P₂S₆, or 1.9 and 2.3 times other published values, which we took up only after seeing those misses. No measurement tests the barrier or the field."}, "notes": ["The polarisation is the change from the reference, a non-polar structure halfway to the reversed crystal, on the one branch that the Berry phase follows over 7 points of a path from there to the crystal, which are interpolated and not relaxed. It is the charge that this route carries, and one that moves other atoms, or turns whole molecules, can give another size or the opposite sign.", "The reference was relaxed with its symmetry held, and is given with its own axes, origin and order of sites.", "The ideal field comes from the path's steepest slope of the energy against the polarisation, with the whole crystal turning over at once. Real crystals switch at far lower fields, by moving the walls between domains, if they don't break down first.", "Of six far references that were found, DFT was given only the two that a learned potential, PET-OMat, chose after relaxing each itself. No value here is the potential's.", "References were sought only in the crystal's primitive cell. An antipolar order that needs a larger cell wasn't tried, and could lie far lower, even below the crystal.", "The remaining notes are on the crystal's structure and ground state.", "r²SCAN can choose the wrong magnetic order, or give one to a crystal that really has none.", "r²SCAN puts the magnetic metals Cr, Fe and Co too low in energy beside many of their compounds, so this crystal's energy above the hull may be too high."], "caution": "Some of these results are doubtful; see the notes after them.", "structure": {"cell": {"a": 12.625, "b": 7.542, "c": 12.552}, "sites": [["Y", "4a", 0.1083, 0.112, 0], ["Y", "4a", 0.1277, 0.6136, 0.3606], ["Y", "4a", 0.1359, 0.3628, 0.6917], ["Y", "4a", 0.135, 0.863, 0.6953], ["Cr", "4a", 0.1113, 0.6124, 0.9922], ["Cr", "4a", 0.127, 0.1148, 0.3643], ["S", "4a", 0.0083, 0.1145, 0.8078], ["S", "4a", 0.0265, 0.6129, 0.5548], ["S", "4a", 0.0288, 0.6155, 0.8173], ["S", "4a", 0.0524, 0.1149, 0.5466], ["S", "4a", 0.2086, 0.1115, 0.189], ["S", "4a", 0.2108, 0.6137, 0.1623], ["S", "4a", 0.2251, 0.8505, 0.9157], ["S", "4a", 0.2408, 0.3476, 0.9084]], "relaxed_in": "r²SCAN", "starting_structure": "a calculated one from the Materials Project"}, "values": {"spontaneous_polarisation_μC_per_cm2": 8.7, "switching_barrier_upper_bound_meV_per_atom": 2.4, "polar_well_depth_upper_bound_meV_per_atom": 0.7, "ideal_switching_field_upper_bound_MV_per_cm": 7.8, "its_components_along_the_axes_μC_per_cm2": {"c": 8.7}, "quanta_between_branches_μC_per_cm2": {"c": 16.8}, "shifts_along_the_polarisation_Å": {"Y1": 0.05, "Y2": 0.08, "Y3": 0.41, "Y4": 0.05, "Cr1": 0.08, "Cr2": -0.01, "S1": 0.06, "S2": 0.09, "S3": 0.12, "S4": 0.05, "S5": -0.03, "S6": 0.04, "S7": 0.03, "S8": -0.36}, "reference_band_gap_eV": 0.66, "reference_energy_above_the_crystal_meV_per_atom": 0.7, "reference_structure": {"space_group": "Pbca", "cell": {"a": 7.593, "b": 12.633, "c": 12.531}, "sites": [["Y", "8c", 0.1134, 0.1364, 0.2336], ["Y", "8c", 0.1356, 0.619, 0.9291], ["Cr", "8c", 0.1433, 0.6188, 0.5603], ["S", "8c", 0.0964, 0.2316, 0.0115], ["S", "8c", 0.1327, 0.5175, 0.1224], ["S", "8c", 0.1331, 0.7093, 0.7336], ["S", "8c", 0.1495, 0.5427, 0.3827]]}}, "ground_state": {"method": "r²SCAN", "program": "dft", "energy_above_hull_meV_per_atom": 28, "magnetic_order": "antiferromagnetic"}, "notes_on_the_results": {"notes": ["The shifts of the crystal's sites run from the reference to the crystal, and are measured from the mean of the S atoms. The largest shift in any direction is 0.50 Å, of S.", "The path has a hump, 46% of the way from the crystal to the reference. It may be far smaller or absent on a better path, and another route could be easier. Without the hump, the barrier would be the reference's own height.", "The path has a gap at every point that was calculated.", "The search went on to far references, which take a large shear, or a shift of over 1.2 Å for some atom or 0.56 Å as a root mean square. Their paths' values are printed only for comparison, since a real crystal may well not switch by so long a route.", "A far one, in space group P2/c, lies 89.6 meV per atom above the crystal. Its unrelaxed path's barrier is 763 meV per atom, and it carries 8.7 μC/cm².", "A far one, in space group Ibca, lies 289 meV per atom above the crystal. It gives no polarisation, since it came out with no gap, or one under 0.15 eV, which in a magnet may be a failing of the calculation.", "The remaining notes are on the crystal's structure and ground state.", "Without a U, the gap in r²SCAN of a compound with moments on an open d shell can be several times too narrow."]}, "run_times": {"this_property": ["r²SCAN relaxation, 5 runs (56 atoms, spin-polarised): from 59 s (18 k-points, 2 steps) to 7.8 min (18 k-points, 23 steps) on 16 vCPUs (AMD EPYC), summing to 19 min.", "r²SCAN single point, 3 runs (56 atoms, spin-polarised): from 69 s (32 k-points) to 2.4 min (72 k-points) on 16 vCPUs (AMD EPYC), summing to 4.9 min.", "r²SCAN single point with band energies, 4 runs (56 atoms, spin-polarised): from 1.8 min (45 k-points, bands at 9 k-points) to 4.5 min (32 k-points, bands at 66 k-points) on 16 vCPUs (AMD EPYC), summing to 13 min.", "r²SCAN single point with Berry-phase polarisation, 28 runs (56 atoms, 16 k-points, spin-polarised): 48 to 89 s each on 16 vCPUs, summing to 33 min.", "The learned potential PET-OMat, screening of polarisation-switching paths (56 atoms, 6 paths): 39 s on 4 vCPUs (Intel Xeon).", "Together these used 18 vCPU-hours."]}}